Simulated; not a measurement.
{"formula": "Bi2O2(SeO4)", "space_group": "Ccce", "property": "point defect", "of": {"defect": "F on O's site", "site": ["O", "8h", 0.25, 0, 0.0116]}, "method": {"name": "r²SCAN supercell at one k-point, searched from several starting structures in PBEsol, corrected for its size, and set against HSE06's band edges", "program": "VASP 6.6.1, with our DFT code for the band edges and the permittivity, and pydefect 0.10.1 for the correction"}, "notes": ["Only the nearest neighbours are listed, so longer bonds may be left out. In such a compound of Bi, HSE06's gap may be too wide as well as too narrow, and the levels' depths err with it. The edges' error also passes into the formation energies of charged states, and of those with a shallow or localised carrier.", "The remaining notes are on the crystal's structure and ground state.", "With spin–orbit coupling a gap in r²SCAN is usually too narrow, so it needn't be nearer the real one than the gap without."], "caution": "Some of these results are doubtful; see the notes after them.", "structure": {"origin_choice": 2, "cell": {"a": 5.727, "b": 15.221, "c": 5.746}, "sites": [["Bi", "8f", 0, 0.5788, 0.25], ["Se", "4a", 0, 0.25, 0.25], ["O", "8h", 0.25, 0, 0.0116], ["O", "16i", 0.1569, 0.1803, 0.4063]], "relaxed_in": "r²SCAN", "starting_structure": "a guess, made by putting other elements into another crystal's structure, and relaxing or resizing it with learned potentials"}, "values": {"host_band_gap_eV": 3.53, "stable_charges": [1, -1], "transition_levels": [{"charges": "+1/-1", "above_valence_band_eV": 2.42, "below_conduction_band_eV": 1.11}], "formation_energy_with_fermi_level_at_valence_band_top_eV": {"+1": -1.37, "0": 1.55, "-1": 3.46}, "formation_energy_with_fermi_level_in_mid_gap_eV": 0.4, "growth_for_these_energies": {"chemical_potentials_from_elements_at_0_K_eV": {"F": -2.52, "O": -0.28}, "in_equilibrium_with": ["the phases into which the crystal would decompose, in its place", "solid Bi₁₄O₁₆(SeO₄)₅ (structure by analogy)", "solid Bi₂O(SeO₄)₂ (structure by analogy)", "solid Bi₇O₅F₁₁ from the Materials Project", "solid Bi₂O₂(SeO₃) from the Materials Project"]}}, "ground_state": {"method": "r²SCAN", "program": "our DFT code", "energy_above_hull_meV_per_atom": 9, "magnetic_order": "none"}, "notes_on_the_results": {"notes": ["Charges from +1 to −1 were calculated, in a supercell of 72 atoms whose images lie 10.0 Å apart. There, at one mean-value k-point, away from Γ, VASP relaxed ten defect structures with PBEsol, and then, with r²SCAN, the best at each charge that the defect held. A relaxation stops, often at its first step in the second functional, once it is predicted to gain under 4 meV more in the first or 8 meV in the second, and that gain is counted. One that runs out of steps may have up to 50 meV left. The size correction (after Kumagai and Oba) uses a static permittivity of 23 to 63 by axis. Of two sites it is on the one that is lowest at a charge of +1, by 0.89 eV in PBEsol. Its other charges were started only there, and on another site its levels may differ.", "Aligned by the mean electrostatic potential, HSE06's valence-band top lies 0.53 eV below r²SCAN's, and its conduction-band bottom 0.29 eV above r²SCAN's, whose gap is 2.70 eV with the supercell's settings. These values leave out spin–orbit coupling, which narrows the ground state's gap by 0.48 eV. Unless it is said below, a deep level stays put while those edges move, so its depth changes by that edge's shift.", "The level (+1/−1) takes more than one electron at once (negative U), and there the charge 0 lies 0.50 eV higher.", "At a charge of +1, it has 4 Bi at 2.45 to 2.54 Å and 6 O at 2.85 Å, where O had 4 Bi at 2.32 to 2.40 Å and 6 O at 2.87 Å. At a charge of −1, it has 4 Bi at 2.35 to 2.64 Å and 2 O at 2.70 to 2.84 Å, where O had 4 Bi at 2.32 to 2.40 Å and 2 O at 2.86 Å.", "By these energies the crystal can't form from O₂ at 1000 K and 1 bar (−1.10 eV for O), so, of the growths that its competing phases allow, the one that needs the least of that gas is taken, whether or not it is the best. These energies put the crystal 9 meV per atom above its competing phases of other formulas, which is within the functional's error, so it is taken as level with them, which narrows the chemical potentials' range or fixes them.", "With the Fermi level less than 1.37 eV above the valence-band top, or less than 0.06 eV below the conduction-band bottom, its energy is below zero, so it would form until it had pushed the Fermi level back.", "The remaining notes are on the crystal's structure and ground state.", "Without spin–orbit coupling, a wide gap in r²SCAN of an oxide of Bi is typically within about 10% of the measured edge of absorption."], "on_the_method": {"known_error": "Twenty donors' levels were 0.15 eV from measured ones on average, but the seven deeper than 0.1 eV were 0.4 off and the worst 1.4; formation energies were 0.5 eV off for Schottky and Frenkel pairs, nearly all in halides, and a like calculation of neutral oxygen vacancies was 0.8 eV off."}}, "run_times": {"this_property": ["Our DFT code, r²SCAN single point, 2 runs (18 atoms): 10 s (36 k-points) and 22 s (160 k-points) on 4 vCPUs (AMD EPYC).", "Our DFT code, HSE06 single point with band energies (18 atoms, 36 k-points, bands at 3 k-points): 70 s on 16 vCPUs (AMD EPYC).", "Our DFT code, r²SCAN single point with band energies (18 atoms, 72 k-points, bands at 4 k-points): 17 s on 4 vCPUs (AMD EPYC).", "Our DFT code, r²SCAN DFPT Γ-point phonons, permittivity and Born charges with their ground state (18 atoms, 75 k-points, further k-points of its own for the field's response): 56 s on 16 vCPUs (AMD EPYC).", "pydefect, finite-size charge corrections, 9 runs: 2 to 3 s each on 4 vCPUs (AMD EPYC), summing to 19 s.", "Its runs, timed or not, include those on the perfect crystal, and any on an element, but not those behind its hull of competing phases."]}}